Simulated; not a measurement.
{"formula": "SrMg", "space_group": "Pm-3m", "property": "relaxed structure and formation energy", "method": {"name": "r²SCAN", "program": "dft", "known_error": "On alloys and other crystals with few anions or none in our tests, it missed measured formation enthalpies by 0.05 eV per atom and volumes by 1.5% on average. Its competing phases and elements may have used one too. Put on one zero, their energies agreed within 0.13 meV per atom in nine of ten, but about one magnetic run in fifty ended in another state."}, "notes": ["A learned potential took the relaxation's first steps, and DFT finished it. No distortion of lower symmetry was looked for, except any that an order of spins or orbitals brings, so the crystal may be unstable against one.", "The hull is built from a list of measured and predicted phases of these elements, in the same method. Most of those were relaxed by a learned potential and then loosely by DFT, which in a few left the potential's cell as it was.", "The states at the Fermi level are averaged over about 0.1 eV.", "The formation energy is relative to fcc Sr (ferromagnetic in r²SCAN, unlike the real metal; the moments lower it by about 8 meV per atom) and hcp Mg.", "Our list of phases has no other structure of this formula, so none was compared.", "The relaxed crystal is itself among the listed phases, one from the Materials Project."], "values": {"formation_energy_eV_per_atom": -0.047, "energy_above_hull_meV_per_atom": 37, "cohesive_energy_eV_per_atom": 1.8, "band_gap_eV": 0.0, "states_at_fermi_level_per_eV_per_atom": 0.89, "unenhanced_sommerfeld_coefficient_mJ_per_K2_per_mol_of_atoms": 2.09, "density_g_per_cm3": 2.51, "volume_Å3_per_atom": 36.97, "magnetic_order": "none", "dimensions_of_bonding": 3, "is_polar": false, "nearest_neighbours_Å": {"Sr–Mg": 3.64}, "neighbours": {"Sr": "8 Mg at 3.64 Å and 6 Sr at 4.20 Å", "Mg": "8 Sr at 3.64 Å [cube]"}, "lowest_mixture_of_other_formulas": [{"formula": "SrMg2", "space_group": "P6_3/mmc", "share_of_atoms": 0.75, "formation_energy_eV_per_atom": -0.111, "structure_is_from": "the Materials Project"}, {"formula": "Sr", "share_of_atoms": 0.25}], "energy_above_that_mixture_meV_per_atom": 37}, "structure": {"cell": {"a": 4.197}, "sites": [["Sr", "1a", 0, 0, 0], ["Mg", "1b", 0.5, 0.5, 0.5]], "relaxed_in": "r²SCAN", "before_relaxation": {"source": "a calculated one from the Materials Project", "space_group": "Pm-3m", "cell": {"a": 4.19}, "sites": [["Sr", "1a", 0, 0, 0], ["Mg", "1b", 0.5, 0.5, 0.5]]}}, "notes_on_the_results": {"notes": ["No lower state came from starting with parallel or opposed spins. The first, coarse run had moments, which died in the relaxation."]}, "run_times": {"relaxation_and_ground_state": ["r²SCAN single point, 8 runs: from 2 s (2 atoms, 864 k-points, light settings) to 8 s (4 atoms, 432 k-points, spin-polarised, light settings) on 4 vCPUs (AMD EPYC), summing to 41 s.", "r²SCAN relaxation, 2 runs (2 atoms): 5 s (2,916 k-points, 3 steps) and 10 s (1,372 k-points, spin-polarised, 5 steps) on 4 vCPUs (AMD EPYC).", "r²SCAN single point with band energies (2 atoms, 686 k-points, bands at 118 k-points): 6 s on 4 vCPUs (AMD EPYC).", "Together these used 4.1 vCPU-minutes."]}}